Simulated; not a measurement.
{"formula": "Sr3(AsO4)2", "space_group": "R-3m", "property": "Bader charges", "method": {"name": "r²SCAN, with Bader's analysis of the density", "program": "our DFT code", "known_error": "In our tests on over 100 crystals, our DFT code's and VASP's mean charges of an element differed by 0.01 e in the median, and by about 0.3 e at most, in perchlorates, where our DFT code's match a calculation with all the electrons."}, "notes": ["A Bader charge is not an oxidation state: in a salt it's usually smaller, and in an alloy it also counts how the atoms share the space.", "Our own script averages the atoms' charges, and gives any maximum of the density on a bond between two like atoms of a non-metal or metalloid to those atoms.", "The remaining notes are on the crystal's structure and ground state.", "The gap in r²SCAN is typically 20 to 30% too narrow, by our tests."], "caution": "The crystal's structure or ground state is in some doubt; see the notes after the results.", "structure": {"cell": {"a": 5.588, "c": 20.064}, "sites": [["Sr", "3a", 0, 0, 0], ["Sr", "6c", 0, 0, 0.2033], ["As", "6c", 0, 0, 0.4062], ["O", "6c", 0, 0, 0.3226], ["O", "18h", 0.1649, 0.8351, 0.5656]], "relaxed_in": "r²SCAN", "starting_structure": "a calculated one from the Materials Project"}, "values": {"mean_charges_e": {"Sr": 1.68, "As": 2.8, "O": -1.33}, "mean_basin_volumes_Å3": {"Sr": 16.4, "As": 7.4, "O": 14.6}}, "ground_state": {"method": "r²SCAN", "program": "our DFT code", "energy_above_hull_meV_per_atom": 0, "magnetic_order": "none"}, "notes_on_the_results": {"notes": ["The remaining notes are on the crystal's structure and ground state.", "Learned potentials relaxed some other structures of this formula and put them higher, and DFT didn't calculate them, so one may still be lower."]}, "run_times": {"this_property": ["Our DFT code, r²SCAN single point with Bader charges (13 atoms, 245 k-points): 12 s on 4 vCPUs (AMD EPYC)."]}}